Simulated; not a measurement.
{"material": "amorphous Ge₉Te₇₁S₂₀", "nominal_atomic_percent": {"Ge": 9.0, "S": 20.0, "Te": 71.0}, "how_its_cells_were_made": "A learned potential (a NEP) cooled 6 melts of about 100 atoms (starting temperature 1200 K) at 0.7 K/ps, under 0.3 GPa, and another, PET-MAD, annealed them. VASP, in r²SCAN+rVV10 without spin, then relaxed each glass's atoms and volume at 0 K. The melts were cooled under a load, which was chosen to bring six trial glasses near their measured densities. So fast a quench leaves more disorder than a real glass has, and the composition may really crystallise or unmix.", "caution": "Some of these results are doubtful; see the notes after them.", "cell": "Number 2 of 6. One cell's values scatter about the glass's.", "atoms_in_the_cell": {"Ge": 9, "S": 20, "Te": 71}, "structure": {"method": "A learned potential's quench, last relaxed in r²SCAN+rVV10 by our DFT code.", "cubic_cell_side_angstrom": 15.032, "positions_angstrom": {"Ge": [[6.35, 6.57, 4.63], [14.93, 4.6, 4.5], [12.32, 6.49, 3.51], [9.26, 4.87, 3.66], [1.69, 5.95, 1.8], [8.06, 5.03, 0.38], [12.43, 3.11, 2.66], [4.96, 4.88, 1.99], [3.15, 5.46, 4.78]], "S": [[13.39, 3.02, 4.72], [7.41, 4.62, 4.9], [4.64, 6.43, 6.12], [9.0, 6.31, 1.98], [11.89, 8.5, 2.67], [5.64, 6.91, 2.55], [4.12, 3.75, 3.71], [1.53, 4.56, 6.07], [13.09, 1.59, 1.26], [12.53, 5.16, 1.75], [0.78, 4.06, 2.53], [6.5, 3.55, 1.07], [3.37, 5.32, 0.46], [2.36, 7.13, 3.55], [5.64, 5.98, 13.07], [4.5, 11.09, 6.3], [10.77, 5.83, 4.98], [14.14, 6.65, 4.78], [0.23, 7.15, 0.63], [7.01, 6.75, 14.38]], "Te": [[3.97, 13.77, 11.62], [0.58, 14.06, 8.83], [3.14, 8.82, 9.05], [13.6, 11.03, 0.19], [0.87, 14.53, 6.06], [8.35, 9.43, 12.74], [5.48, 10.19, 8.27], [14.08, 9.64, 2.88], [8.68, 12.97, 6.5], [10.31, 5.29, 12.0], [10.38, 10.9, 7.33], [13.07, 5.44, 12.99], [5.57, 11.45, 11.95], [6.25, 6.55, 10.77], [1.49, 0.22, 2.22], [9.01, 1.88, 7.0], [10.99, 14.48, 10.73], [13.27, 11.73, 4.57], [1.57, 6.37, 12.02], [7.85, 8.59, 5.2], [0.19, 2.62, 14.67], [5.26, 3.42, 7.82], [12.87, 12.16, 8.24], [5.09, 14.61, 6.74], [2.9, 1.3, 6.34], [3.47, 4.68, 9.52], [8.61, 11.91, 3.63], [4.79, 14.92, 14.85], [9.9, 2.49, 2.91], [3.15, 12.89, 9.01], [1.64, 8.32, 14.01], [11.31, 7.34, 9.58], [7.69, 7.68, 7.86], [8.77, 0.58, 14.36], [9.98, 3.67, 14.26], [1.79, 1.2, 11.3], [7.29, 0.69, 5.22], [1.85, 10.44, 6.67], [7.82, 4.22, 10.45], [7.09, 13.42, 14.86], [0.16, 7.89, 10.09], [14.18, 9.77, 7.5], [9.2, 10.04, 9.91], [5.93, 2.57, 11.92], [9.63, 12.03, 11.85], [1.86, 11.91, 14.73], [9.54, 5.55, 8.13], [11.69, 3.09, 9.8], [10.84, 10.96, 0.38], [13.18, 1.59, 7.98], [2.16, 11.24, 3.73], [2.67, 2.94, 13.23], [12.5, 14.56, 13.09], [5.59, 1.16, 9.41], [0.75, 14.61, 14.61], [13.51, 2.72, 12.4], [3.95, 9.26, 11.84], [3.68, 13.61, 2.15], [12.91, 8.54, 11.95], [13.41, 5.45, 9.31], [8.36, 0.86, 11.64], [7.82, 9.84, 1.69], [10.65, 8.41, 13.92], [1.17, 3.17, 9.37], [12.92, 13.91, 2.98], [11.03, 14.92, 7.06], [0.97, 12.11, 12.09], [13.23, 11.91, 12.45], [4.83, 10.35, 3.59], [10.26, 13.6, 2.02], [5.3, 10.47, 0.77]]}}, "density": {"method": "The volume that VASP's r²SCAN+rVV10 gave after the learned potential's quench.", "known_error": "It was about 4% under the measured density in 32 chalcogenide glasses and films.", "g_per_cm3": 5.06}, "thermal_conductivity": {"method": "Calculated by the harmonic theory of Allen and Feldman, in r²SCAN+rVV10 without spin, by our plane-wave PAW DFT code. That relaxed the cell's atoms again at its volume, to 0.003 eV/Å, and found its force constants by perturbation theory, at 300 eV and Γ. They were interpolated to 4×4×4 wavevectors. The long-ranged forces of the Born charges are left out in this cell, where the filled and empty levels at that k-point, which may be a defect's, lie within 0.5 eV, and the levels there are smeared by 0.05 eV. A mode's diffusivity sums its couplings to the others by the heat flux, and we gave that sum's delta function a Gaussian's standard deviation of 0.31 meV, which is four spacings of the lower half of the modes. The modes have Bose–Einstein statistics, and the structure is frozen at every temperature. Anharmonicity, the long free paths of sound waves, any electrons' heat and a film's interfaces are left out.", "known_error": "It usually reads low, and it failed its check on changes. For about 35 chalcogenide glasses and films at room temperature, it gave a median of about 0.75 of the measured value, and 0.6 to 1.15 for eight in ten. Most bulk selenides read about 0.7, as did Ge₂Sb₂Te₅, the best-measured film, while one laboratory's films and two Te-rich glasses mostly read high. It followed the changes among bulk Ge–Ga–Se glasses, but among like tellurides it did worse than assuming none. Other temperatures are unchecked, and many such glasses soften or crystallise below 600 K.", "at_300_k_w_per_m_k": 0.141, "along_x_y_and_z_at_300_k_w_per_m_k": [0.194, 0.118, 0.111], "by_temperature_w_per_m_k": {"100 K": 0.129, "150 K": 0.136, "200 K": 0.139, "250 K": 0.14, "300 K": 0.141, "400 K": 0.142, "500 K": 0.142, "600 K": 0.143}}, "notes_on_the_results": {"caution": ["Some or all of this glass's cells have partly unmixed, into domains about as wide as a cell. So the values can depend on the cell's size, and needn't be a uniform glass's. "]}, "run_times": ["r²SCAN+rVV10 relaxation, perturbation theory and Allen–Feldman sums in our DFT code (100 atoms): 2,555 s on 16 vCPUs (AMD EPYC)."]}